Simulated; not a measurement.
{"formula": "Ba2Au2HgH6", "space_group": "C2/m", "property": "orbital make-up of the electronic states", "method": {"name": "r²SCAN, with Löwdin's projections of the states", "program": "our DFT code", "known_error": "In our tests on 61 crystals, our DFT code and VASP agreed within 0.05 eV on a centre and 1 point on a share nine times in ten, but another choice of orbitals often changes a share by 10 to 60% of itself, and typically moves a centre by 0.1 eV, or by 0.3 for an early metal's d and 0.7 for a metal's p."}, "notes": ["Our DFT code projects the states on free atoms' orbitals, made orthogonal by Löwdin's method, and our own script averages over energy, so counts and shares are approximate.", "A shell's centre is the mean energy of the middle 80% of its filled states, over all its element's atoms, and its marks are the means around their 10% and 90% points. Its count includes its share of the bonds, so a formally empty shell has one too.", "Energies are from the valence-band top, and states are counted down to −12 eV, or −17 for Ba 5p and Hg 5d. A shell may have gaps between its marks, so its centre is a mean and needn't be a level. Weight in a distant band can pull a mark far out, and the centre too.", "The shares of the highest filled and the lowest empty state are means over any states that are degenerate with them. Those within 0.3 eV can differ, since a flatter band nearby can outweigh that state.", "The empty d shell of Ba is projected on for the shares, and not for the counts.", "The d shell of Ba is wide enough to take in part of the neighbours' states, so its weight in the filled states can be too high.", "These states are calculated without spin–orbit coupling, which would split Au 5d, Ba 5p and Hg 5d."], "caution": "Some of these results are doubtful; see the notes after them.", "values": {"filled_shells": {"Ba 5p": {"electrons_per_atom": 6.0, "centre_eV": -13.08, "lower_mark_eV": -13.3, "upper_mark_eV": -12.8}, "Au 5d": {"electrons_per_atom": 9.7, "centre_eV": -3.98, "lower_mark_eV": -5.8, "upper_mark_eV": -2.2}, "Hg 5d": {"electrons_per_atom": 10.0, "centre_eV": -6.33, "lower_mark_eV": -6.5, "upper_mark_eV": -6.1}, "H 1s": {"electrons_per_atom": 1.4, "centre_eV": -3.47, "lower_mark_eV": -7.1, "upper_mark_eV": -0.5}}, "shares_within_0.3_eV_of_the_valence_band_top_percent": {"H 1s": 40, "Ba 5d": 19, "Au 5d": 19, "the rest": 21}, "shares_within_0.3_eV_of_the_conduction_band_bottom_percent": {"Ba 5d": 36, "H 1s": 10, "Au 5d": 2, "the rest": 51}, "shares_of_the_highest_filled_state_percent": {"H 1s": 38, "Au 5d": 21, "Ba 5d": 18, "the rest": 23}, "shares_of_the_lowest_empty_state_percent": {"Ba 5d": 34, "H 1s": 7, "Au 5d": 2, "the rest": 57}}, "structure": {"cell": {"a": 11.016, "b": 5.276, "c": 7.954, "beta": 121.71}, "sites": [["Ba", "4i", 0.2139, 0, 0.7425], ["Au", "4i", 0.4856, 0, 0.6746], ["Hg", "2a", 0, 0, 0], ["H", "4i", 0.3124, 0, 0.1397], ["H", "8j", 0.0483, 0.192, 0.3557]], "relaxed_in": "r²SCAN", "starting_structure": "a calculated one from the Alexandria database"}, "ground_state": {"method": "r²SCAN", "program": "our DFT code", "energy_above_hull_meV_per_atom": 50, "magnetic_order": "none"}, "notes_on_the_results": {"notes": ["The highest energy at which Ba 5p holds most of the states is −12.88 eV, and the next band begins 5.05 eV above that.", "The rest of the states lies in shells that aren't named, such as most elements' outer s, or in no orbital, as between the atoms. At the conduction-band bottom it is so large that the named shells are a poor description. Most metals' empty p shells aren't projected on, so their neighbours' counts and shares take in part of that weight.", "The remaining notes are on the crystal's structure and ground state.", "Without spin–orbit coupling, a narrow gap in r²SCAN of a compound of Sb, Te, Hg or Tl can be too wide as well as too narrow."]}, "run_times": {"this_property": ["Our DFT code, r²SCAN single point with density of states, 2 runs (11 atoms, 7×7×7 k-mesh, 13×13×13 k-mesh for the density of states): 23 to 41 s each on 16 vCPUs.", "Of these, the runs added for the analysis of the shells (methods run: r²SCAN) used 11 vCPU-minutes.", "Of these, the runs added for the analysis of the band edges (methods run: r²SCAN) used 6.1 vCPU-minutes.", "A calculation may also rest on runs that weren't added for it."]}}